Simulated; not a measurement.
{"formula": "Ca2SiO4", "space_group": "P2_1/c", "property": "point defect", "of": {"defect": "interstitial H"}, "method": {"name": "HSE06 supercell at one k-point, with the atoms held where r²SCAN left them after a search in PBEsol, and corrected for its size", "program": "VASP 6.6.1, with our DFT code for the band gap and the permittivities, and pydefect 0.10.1 for the correction", "known_error": "Hydrogen's levels were 0.09 eV from measured ones on average in eight semiconductors, though in wide gaps it came out deep where a shallow state is also seen."}, "notes": ["Charges from +1 to −1 were calculated, in a supercell of 112 atoms whose images lie 11.5 Å apart. There, at one mean-value k-point, away from Γ, VASP relaxed eleven defect structures with PBEsol, and then, with r²SCAN, the best at each charge that the defect held. A relaxation stops, often at its first step in the second functional, once it is predicted to gain under 4 meV more in the first or 8 meV in the second, and that gain is counted. One that runs out of steps may have up to 50 meV left. The size correction (after Kumagai and Oba) uses a static permittivity of 11.0 to 13.6 by axis.", "Only its likeliest places were calculated, so a lower one may have been missed. Only the nearest neighbours are listed, so longer bonds may be left out.", "The remaining notes are on the crystal's structure and ground state.", "A real form can lie above another if it is made at high pressure or temperature. DFT can also misrank two forms, as r²SCAN puts rutile above anatase, and hcp Co above bcc.", "The gap in r²SCAN is typically 20 to 30% too narrow, by our tests."], "caution": "Some of these results are doubtful; see the notes after them.", "values": {"host_band_gap_eV": 6.64, "stable_charges": [1, -1], "transition_levels": [{"charges": "+1/-1", "above_valence_band_eV": 4.17, "below_conduction_band_eV": 2.47}]}, "structure": {"cell": {"a": 5.505, "b": 6.738, "c": 10.387, "beta": 117.03}, "sites": [["Ca", "4e", 0.017, 0.0023, 0.2985], ["Ca", "4e", 0.2952, 0.6562, 0.5688], ["Si", "4e", 0.3494, 0.2184, 0.5817], ["O", "4e", 0.1499, 0.1679, 0.1375], ["O", "4e", 0.2752, 0.1704, 0.9271], ["O", "4e", 0.2755, 0.5138, 0.0583], ["O", "4e", 0.3287, 0.7501, 0.3066]], "relaxed_in": "r²SCAN", "starting_structure": "a measured one from the Crystallography Open Database"}, "ground_state": {"method": "r²SCAN", "program": "our DFT code", "energy_above_hull_meV_per_atom": 14, "magnetic_order": "none"}, "notes_on_the_results": {"notes": ["VASP then ran HSE06 on three of the defect's structures and on the perfect cell, with the atoms held. Those are the states that were stable in r²SCAN or might become so, and the hybrid hasn't tested any other charge. The valence-band top is the perfect cell's highest level, moved by r²SCAN's step from its k-point to the true top, and the gap of 6.6 eV is HSE06's by our DFT code.", "As the Fermi level rises through the gap, the defect's charge goes from +1 to −1. (+1/−1) lies 4.17 eV above the valence-band top and 2.47 eV below the conduction-band bottom. It takes more than one electron at once (negative U), and there the charge 0 lies 1.37 eV higher.", "Counting from the valence-band top, the study from r²SCAN's energies, in the same gap, has (+1/−1) at 4.05 eV.", "At a charge of +1, it has 1 O at 1.08 Å. At a charge of −1, it has 1 Si at 1.61 Å and 2 Ca at 2.01 to 2.16 Å.", "HSE06 often makes so wide a gap too narrow, by a few tenths of an eV or, in the widest, by over 2 eV, so levels may lie further from one edge or both than is given, and one just inside the true gap may be missed.", "The remaining notes are on the crystal's structure and ground state.", "The crystal lies 14 meV per atom above another structure of this formula, a measured one (COD 9014595) in space group Pnma."]}, "run_times": {"this_property": ["Our DFT code, r²SCAN single point (28 atoms, 30 k-points): 12 s on 4 vCPUs (AMD EPYC).", "Our DFT code, HSE06 single point (28 atoms, 18 k-points): 55 s on 16 vCPUs (AMD EPYC).", "Our DFT code, r²SCAN single point with band energies (28 atoms, 72 k-points, bands at 4 k-points): 8 s on 16 vCPUs (AMD EPYC).", "Our DFT code, r²SCAN DFPT Γ-point phonons, permittivity and Born charges with their ground state (28 atoms, 30 k-points, further k-points of its own for the field's response): 61 s on 16 vCPUs (AMD EPYC).", "pydefect, finite-size charge corrections, 13 runs: 2 to 3 s each on 4 vCPUs, summing to 32 s.", "Its runs, timed or not, include those on the perfect crystal, and the semilocal search for the defect's structures."]}}